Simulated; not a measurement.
{"formula": "CaNiRhGe2", "space_group": "I-4m2", "property": "plasma frequency and Fermi velocity", "method": {"name": "r²SCAN", "program": "The DFT code and BoltzTraP2 26.3.1", "known_error": "In our tests on 28 metals, its plasma frequencies missed the measured ones by 13% in the median and were mostly too high, most of all in the magnets Fe and FeSn, at 1.7 and 2.6 times the measured."}, "notes": ["BoltzTraP2 interpolated the bands from 210 irreducible k-points. The sums over the Fermi surface are at 300 K, without spin–orbit coupling. The plasma frequency is Drude's, unscreened. All electrons are taken to have one mean free path λ, which isn't calculated. Correlations that make electrons heavier are left out.", "These are the figures of the magnetic order that is given, and can change much with that order."], "caution": "The crystal's structure or ground state is in some doubt; see the notes after the results.", "structure": {"cell": {"a": 4.054, "c": 10.408}, "sites": [["Ca", "2a", 0, 0, 0], ["Ni", "2c", 0, 0.5, 0.25], ["Rh", "2d", 0, 0.5, 0.75], ["Ge", "4e", 0, 0, 0.3746]], "relaxed_in": "r²SCAN", "starting_structure": "a calculated one from the Open Quantum Materials Database"}, "values": {"plasma_frequency_eV": 4.3, "rms_fermi_velocity_1e5_m_per_s": 4.72, "resistivity_times_mean_free_path_1e-16_ohm_m2": 13.6, "lowest_plasma_frequency_eV": 4.19, "highest_plasma_frequency_eV": 4.51, "resistivity_times_mean_free_path_along_best_axis_1e-16_ohm_m2": 13.3, "resistivity_times_mean_free_path_along_worst_axis_1e-16_ohm_m2": 14.2, "spin_polarisation_of_current_percent": 15}, "ground_state": {"method": "r²SCAN", "program": "dft", "energy_above_hull_meV_per_atom": 39, "magnetic_order": "ferromagnetic", "kind_of_order_is_decided_in_this_method": false}, "notes_on_the_results": {"notes": ["The plasma frequency is 4.19 eV in the ab plane and 4.51 along c, with a root mean square of 4.30.", "The resistivity times λ is 13.3 × 10⁻¹⁶ Ω m² in the ab plane and 14.2 along c, with a harmonic mean of 13.6.", "The mean plasma frequency is 3.26 eV for the majority spin and 2.80 eV for the minority spin, which add in squares. In these sums the two spins have 0.27 and 0.27 states per eV and atom, with root-mean-square velocities of 5.09 and 4.33 × 10⁵ m/s. With one relaxation time, the current's spin polarisation is 15%, in favour of the majority spin.", "The remaining notes are on the crystal's structure and ground state.", "The magnetic order is undecided, since the lowest states are too close to rank with confidence. DFT often gives a metal weak moments that the real one lacks, so this one's may not be real."]}, "run_times": {"this_property": ["r²SCAN single point with band energies (5 atoms, 1,152 k-points, bands at 89 k-points, spin-polarised): 34 s on 4 vCPUs (AMD EPYC).", "r²SCAN single point with band energies, 2 runs (5 atoms, 1,152 k-points, spin-polarised): 21 s (bands at 210 k-points) and 28 s (bands at 320 k-points) on 16 vCPUs (AMD EPYC).", "BoltzTraP2, band interpolation and Boltzmann transport, 2 runs (5 atoms, 8 bands): 8 s (89 irreducible k-points) and 10 s (210 irreducible k-points) on 4 vCPUs (AMD EPYC).", "Together these used 17 vCPU-minutes."]}}